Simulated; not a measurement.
{"formula": "K", "space_group": "Im-3m", "property": "sound speeds, the Debye temperature, and rough estimates of the thermal conductivity", "method": {"name": "Christoffel's equation for sound, starting from the crystal as relaxed in rev-vdW-DF2", "program": "VASP 6.6.1", "run_in": "rev-vdW-DF2", "by_quantity": ["Debye temperature, longitudinal speed of sound, transverse speed of sound: rev-vdW-DF2, from the elastic constants"], "in_general": "The elastic constants, from strained cells in the ground state's own method, give the speeds and the Debye temperature. Cahill's model gives the conductivity of a glass, and Slack's formula a rough one for the crystal, with no scattering calculated and the anharmonicity guessed from Poisson's ratio. In our test on 51 measured crystals, with r²SCAN's elastic constants, Slack's was typically off by a factor of 2.6, either way. The ground state's own program gives the stresses. Our own scripts fit the elastic constants to them, and apply the published formulas."}, "structure": {"cell": {"a": 5.2}, "sites": [["K", "2a", 0, 0, 0]], "relaxed_in": "rev-vdW-DF2", "starting_structure": "a measured one from the Crystallography Open Database"}, "values": {"longitudinal_sound_speed_of_a_polycrystal_in_km/s": 2.45, "shear_sound_speed_of_a_polycrystal_in_km/s": 1.18, "Debye_mean_of_the_sound_speeds_in_km/s": 1.23, "highest_sound_speed_in_any_direction_in_km/s": 2.87, "lowest_sound_speed_in_any_direction_in_km/s": 0.62, "acoustic_impedance_of_a_polycrystal_in_MRayl": 2.3, "Debye_temperature_from_the_elastic_constants_in_K": 89, "least_lattice_thermal_conductivity_at_300_K_by_Cahill's_model_in_W/(m_K)": 0.16, "lattice_thermal_conductivity_at_300_K_by_Slack's_formula_in_W/(m_K)": null}, "notes_on_the_results": {"notes": ["Sound, from the elastic constants by VASP's rev-vdW-DF2: in a polycrystal 2.45 km/s lengthwise and 1.18 in shear, from a bulk modulus of 3.8 GPa, a shear modulus of 1.3 GPa and a density of 0.92 g/cm³. Its acoustic impedance is 2.3 MRayl.", "The three waves' speeds in km/s are 2.15, 1.75 and 1.75 along a. Over all directions they range from 0.62 to 2.87.", "Debye temperature: 89 K, from a mean speed of 1.23 km/s, which is over the single crystal's directions and weights the slowest waves most.", "Cahill's model gives 0.16 W/(m K) at 300 K for the conductivity that its lattice would have as a glass, which is roughly the least that it could have.", "In rev-vdW-DF2 it is a metal, whose electrons carry and scatter heat, so Slack's estimate is left out."]}, "run_times": {"this_calculation": ["The learned potential PET-OMat, finite-difference Hessian to precondition DFT's relaxation, 2 runs (1 atom): 1 s each on 4 vCPUs (AMD EPYC).", "VASP, rev-vdW-DF2 relaxation in a fixed cell for the elastic constants, 2 runs (1 atom, 18×18×18 k-mesh, 1 step): 2.9 to 3.9 min each on 4 vCPUs (AMD EPYC).", "Together these used 28 vCPU-minutes."]}}